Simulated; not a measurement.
{"formula": "Ba2NdRuO6", "space_group": "C2/m", "property": "altermagnetism and spin splitting", "method": {"name": "r²SCAN", "program": "our DFT code", "known_error": "Its classing of a given order agreed with a second analysis for all 137 antiferromagnets in our tests, so it is as sure as the calculated order and structure."}, "notes": ["These values belong to the calculated collinear order, which may well not be the real one, and another order would have others.", "The class leaves out the moments of the 4f electrons that are held in the core, and so holds only while those have no order of their own.", "The remaining notes are on the crystal's structure and ground state.", "Nd is calculated as trivalent, with its 4f electrons held in the core, so their moment and levels are left out. Its PAW file is pslibrary's, regenerated with an added f projector that was set by agreement with VASP.", "r²SCAN can choose the wrong magnetic order, or give one to a crystal that really has none."], "caution": "The crystal's structure or ground state is in some doubt; see the notes after the results.", "values": {"is_altermagnet_without_4f_moments": false, "largest_spin_moment_within_a_sphere_without_4f_moments_μB": 1.6}, "structure": {"cell": {"a": 10.4, "b": 5.999, "c": 6.043, "beta": 125.31}, "sites": [["Ba", "4i", 0.2487, 0, 0.7468], ["Nd", "2a", 0, 0, 0], ["Ru", "2d", 0, 0.5, 0.5], ["O", "4i", 0.2716, 0, 0.228], ["O", "8j", 0.0227, 0.2699, 0.2951]], "relaxed_in": "r²SCAN", "starting_structure": "a calculated one from the Materials Project"}, "ground_state": {"method": "r²SCAN", "program": "our DFT code", "energy_above_hull_meV_per_atom": 0, "magnetic_order_without_4f_moments": "antiferromagnetic"}, "notes_on_the_results": {"notes": ["In the calculated order, spins are opposed in 2/3 of the Ru–Ru pairs at 6.00 Å and in half at 6.02 Å. The real crystal's pattern can be another.", "It isn't an altermagnet, since a translation takes one spin's atoms to the other's, which makes the two spins' bands the same at every k-point. None of the orders that were searched is one.", "The remaining notes are on the crystal's structure and ground state.", "Without a U, the gap in r²SCAN of a compound with moments on an open d shell can be several times too narrow.", "The ground state leaves out spin–orbit coupling, which is strong on Ru, and can change or remove the moments, and with them the order and any gap."]}}